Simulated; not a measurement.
{"formula": "NbNiPd", "space_group": "Cmcm", "property": "plasma frequency and Fermi velocity", "method": {"name": "r²SCAN", "program": "The DFT code and BoltzTraP2 26.3.1", "known_error": "In our tests on 28 metals, its plasma frequencies missed the measured ones by 13% in the median and were mostly too high, most of all in the magnets Fe and FeSn, at 1.7 and 2.6 times the measured."}, "notes": ["BoltzTraP2 interpolated the bands from 399 irreducible k-points. The sums over the Fermi surface are at 300 K, without spin–orbit coupling. The plasma frequency is Drude's, unscreened. All electrons are taken to have one mean free path λ, which isn't calculated. Correlations that make electrons heavier are left out."], "values": {"plasma_frequency_eV": 4.7, "rms_fermi_velocity_1e5_m_per_s": 4.66, "resistivity_times_mean_free_path_1e-16_ohm_m2": 10.9, "lowest_plasma_frequency_eV": 3.51, "highest_plasma_frequency_eV": 6.38, "resistivity_times_mean_free_path_along_best_axis_1e-16_ohm_m2": 6.15, "resistivity_times_mean_free_path_along_worst_axis_1e-16_ohm_m2": 18.6}, "structure": {"cell": {"a": 2.761, "b": 14.022, "c": 4.387}, "sites": [["Nb", "4c", 0, 0.1038, 0.25], ["Ni", "4c", 0, 0.4493, 0.25], ["Pd", "4c", 0, 0.7846, 0.25]], "relaxed_in": "r²SCAN", "starting_structure": "a calculated one from the Alexandria database"}, "ground_state": {"method": "r²SCAN", "program": "dft", "energy_above_hull_meV_per_atom": 15, "magnetic_order": "none"}, "notes_on_the_results": {"notes": ["The plasma frequency is 6.38 eV along a, 3.65 along b and 3.51 along c, with a root mean square of 4.70. On their own k-mesh, these sums have 0.55 states per eV and atom at the Fermi level.", "The resistivity times λ is 6.15 × 10⁻¹⁶ Ω m² along a, 16.9 along b and 18.6 along c, with a harmonic mean of 10.9."]}, "run_times": {"this_property": ["r²SCAN single point with band energies, 2 runs (6 atoms, 480 k-points): 16 s (bands at 170 k-points) and 22 s (bands at 320 k-points) on 4 vCPUs (AMD EPYC).", "r²SCAN single point with band energies (6 atoms, 480 k-points, bands at 399 k-points): 8 s on 16 vCPUs (AMD EPYC).", "BoltzTraP2, band interpolation and Boltzmann transport, 2 runs (6 atoms, 7 bands): 7 s (170 irreducible k-points) and 7 s (399 irreducible k-points) on 4 vCPUs (AMD EPYC).", "Together these used 5.6 vCPU-minutes."]}}